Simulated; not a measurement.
{"formula": "La2PdIn", "space_group": "P4/mmm", "property": "Bader charges", "method": {"name": "r²SCAN, with Bader's analysis of the density", "program": "our DFT code", "known_error": "In our tests on over 100 crystals, our DFT code's and VASP's mean charges of an element differed by 0.01 e in the median, and by about 0.3 e at most, in perchlorates, where our DFT code's match a calculation with all the electrons."}, "notes": ["A Bader charge is not an oxidation state: in a salt it's usually smaller, and in an alloy it also counts how the atoms share the space.", "Our own script averages the atoms' charges, and gives any maximum of the density on a bond between two like atoms of a non-metal or metalloid to those atoms.", "Electrons between the atoms, as in an electride, count as an atom's unless the density has a maximum there."], "structure": {"cell": {"a": 3.705, "c": 8.084}, "sites": [["La", "2g", 0, 0, 0.2212], ["Pd", "1c", 0.5, 0.5, 0], ["In", "1d", 0.5, 0.5, 0.5]], "relaxed_in": "r²SCAN", "starting_structure": "a calculated one from the Alexandria database"}, "values": {"mean_charges_e": {"La": 1.28, "Pd": -1.45, "In": -1.11}, "mean_basin_volumes_Å3": {"La": 24.2, "Pd": 27.8, "In": 34.8}}, "ground_state": {"method": "r²SCAN", "program": "our DFT code", "energy_above_hull_meV_per_atom": 68, "magnetic_order": "none"}, "run_times": {"this_property": ["Our DFT code, r²SCAN single point with Bader charges (4 atoms, 1,960 k-points): 20 s on 4 vCPUs (AMD EPYC)."]}}